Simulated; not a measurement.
{"formula": "FeSbS", "space_group": "Pbca", "property": "Mössbauer parameters", "of": {"nucleus": "57Fe"}, "method": {"name": "r²SCAN", "program": "dft", "known_error": "In our tests its isomer shifts missed 37 measured ones by 0.07 mm/s on average, and its splittings were typically a quarter off, but far more in FeSi, FeP and FeSe and where d orbitals are nearly degenerate."}, "notes": ["The parameters are for atoms at rest. Velocities are for the γ ray of 14.41 keV. The splitting has the sign of eQVzz, for the excited level's tabulated quadrupole moment Q of +160 mb (Stone, IAEA, INDC(NDS)-0833, 2021).", "The isomer shift is against α-iron, at room temperature, from the density at the nucleus by a straight line that is fitted to the measured shifts of 37 sites.", "Spin–orbit coupling is left out, which can move the gradients at and beside Sb. In our tests it moved some heavy elements' by next to nothing, and Bi's in Bi₂Se₃ by over half."], "caution": "The crystal's structure or ground state is in some doubt; see the notes after the results.", "structure": {"cell": {"a": 5.905, "b": 5.927, "c": 11.184}, "sites": [["Fe", "8c", 0.0153, 0.1186, 0.1004], ["Sb", "8c", 0.1244, 0.0046, 0.3198], ["S", "8c", 0.1396, 0.7281, 0.5664]], "relaxed_in": "r²SCAN", "starting_structure": "a guess, made by putting other elements into another crystal's structure, and relaxing or resizing it with learned potentials"}, "values": {"sites": {"Fe": {"isomer_shift_mm_per_s": 0.33, "quadrupole_splitting_mm_per_s": -1.07, "Vzz_1e21_V_per_m2": -6.43, "asymmetry": 0.14, "Vzz_axis": "towards a neighbouring S"}}}, "ground_state": {"method": "r²SCAN", "program": "dft", "energy_above_hull_meV_per_atom": 127, "magnetic_order": "none"}, "notes_on_the_results": {"notes": ["By Löwdin's projections, Fe's d orbitals hold 7.07 electrons, and dxy + dx²−y² − (dxz + dyz)/2 − dz² is −0.27, with z along the axis of Vzz. These counts move charge from anions to cations, so they compare only between sites with like neighbours, and to about 0.03 electron. A positive imbalance makes Vzz more positive, but uneven p orbitals, which aren't counted, often outweigh it.", "The remaining notes are on the crystal's structure and ground state.", "Another structure of this formula, a measured one (COD 9000017) in space group P2_1/c, lies 13 meV per atom below the crystal.", "Without spin–orbit coupling, a narrow gap in r²SCAN of a compound of Sb, Te, Hg or Tl can be too wide as well as too narrow."]}, "run_times": {"this_property": ["r²SCAN single point with electric field gradients (24 atoms, 100 k-points): 10 s on 16 vCPUs (Intel Xeon).", "r²SCAN single point (24 atoms, 100 k-points): 11 s on 16 vCPUs (AMD EPYC).", "Together these used 5.6 vCPU-minutes."]}}